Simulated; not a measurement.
{"formula": "CsRb2TlBr4", "space_group": "P2/m", "property": "relaxed structure and formation energy", "method": {"name": "r²SCAN+rVV10", "program": "our DFT code"}, "notes": ["A learned potential took the relaxation's first steps, and DFT finished it. No distortion of lower symmetry was looked for, except any that an order of spins or orbitals brings, so the crystal may be unstable against one.", "The values with spin–orbit coupling rest on a further run, with no atom moved. All the others leave it out. In our tests on six compounds, our DFT code and VASP differed by 0.01 eV per atom on average in the coupling's effect on the formation energy.", "The hull is built from a list of measured and predicted phases of these elements, in the same method. Most of those were relaxed by a learned potential and then loosely by DFT, which in a few left the potential's cell as it was.", "Without spin–orbit coupling, which lowers free atoms of Tl, Pb, Bi and Po, the cohesive energy is too high.", "A label such as Rb1 counts that element's sites, in the structure's order.", "The formation energy is relative to bcc Cs, bcc Rb, hcp Tl and solid Br₂.", "Our list of phases has no other structure of this formula, so none was compared.", "Without spin–orbit coupling, the gap in r²SCAN+rVV10 of a halide of Tl or Pb is typically about 10% too narrow.", "With spin–orbit coupling a gap in r²SCAN+rVV10 is usually too narrow, so it needn't be nearer the real one than the gap without."], "values": {"formation_energy_eV_per_atom": -1.715, "energy_above_hull_meV_per_atom": 31, "cohesive_energy_eV_per_atom": 3.05, "band_gap_eV": 4.14, "gap_is_direct": false, "least_direct_gap_eV": 4.18, "density_g_per_cm3": 4.22, "volume_Å3_per_atom": 40.72, "magnetic_order": "none", "formation_energy_with_spin_orbit_eV_per_atom": -1.691, "band_gap_with_spin_orbit_eV": 3.85, "least_direct_gap_with_spin_orbit_eV": 3.89, "dimensions_of_bonding": 3, "is_polar": false, "nearest_neighbours_Å": {"Rb–Br": 3.37, "Tl–Br": 3.39, "Cs–Br": 3.51}, "neighbours": {"Cs": "6 Br (2 at 3.51 and 4 at 3.52 Å) [CsBr₆ octahedron]", "Rb1": "6 Br (4 at 3.48 and 2 at 3.49 Å) [RbBr₆ octahedron]", "Rb2": "6 Br at 3.37 Å [RbBr₆ octahedron]", "Tl": "6 Br (2 at 3.39 and 4 at 3.41 Å) [TlBr₆ octahedron]", "Br1": "3 Rb (1 at 3.37 and 2 at 3.48 Å), 2 Tl at 3.41 Å and 1 Cs at 3.51 Å", "Br2": "3 Rb (2 at 3.37 and 1 at 3.49 Å), 1 Tl at 3.39 Å and 2 Cs at 3.52 Å"}, "lowest_mixture_of_other_formulas": [{"formula": "RbBr", "space_group": "Pm-3m", "share_of_atoms": 0.5, "formation_energy_eV_per_atom": -1.985, "structure_is_from": "the Materials Project"}, {"formula": "CsBr", "space_group": "Pm-3m", "share_of_atoms": 0.25, "formation_energy_eV_per_atom": -2.06, "structure_is_from": "the Materials Project"}, {"formula": "TlBr", "space_group": "Pm-3m", "share_of_atoms": 0.25, "formation_energy_eV_per_atom": -0.954, "structure_is_from": "the Materials Project"}], "energy_above_that_mixture_meV_per_atom": 31}, "structure": {"cell": {"a": 8.413, "b": 4.859, "c": 8.446, "beta": 109.34}, "sites": [["Cs", "1a", 0, 0, 0], ["Rb", "1f", 0, 0.5, 0.5], ["Rb", "1g", 0.5, 0, 0.5], ["Tl", "1e", 0.5, 0.5, 0], ["Br", "2m", 0.2608, 0, 0.7501], ["Br", "2n", 0.2647, 0.5, 0.2578]], "relaxed_in": "r²SCAN+rVV10", "before_relaxation": {"source": "a calculated one from the Alexandria database", "space_group": "P2/m", "cell": {"a": 8.623, "b": 4.98, "c": 8.624, "beta": 109.39}, "sites": [["Cs", "1a", 0, 0, 0], ["Rb", "1f", 0, 0.5, 0.5], ["Rb", "1g", 0.5, 0, 0.5], ["Tl", "1e", 0.5, 0.5, 0], ["Br", "2m", 0.2601, 0, 0.7508], ["Br", "2n", 0.2629, 0.5, 0.2565]]}}, "notes_on_the_results": {"notes": ["Through its 6 Br, Tl shares edges with 2 Tl. That count leaves out Cs and Rb.", "The RbBr in the mixture lies 3 meV per atom below its usual form, which is in space group Fm-3m (COD 9009737).", "No moments survive from a start with parallel spins.", "The band gap is indirect, from the zone-boundary point k = (0, 0, 0.5) to the zone-boundary point k = (0.5, 0, 0). The least direct gap lies at the zone-boundary point k = (0.5, 0, 0). Here k is in the reciprocal axes of the conventional cell."], "on_the_method": {"known_error": "On compounds with a large volume per atom in our tests, it missed measured formation enthalpies by 0.06 eV per atom and volumes by 1.7% on average. Its competing phases and elements may have used any of our builds. Put on one zero, their energies agreed within 0.13 meV per atom in nine of ten, but about one magnetic run in fifty ended in another state."}}, "run_times": {"relaxation_and_ground_state": ["The learned potential PET-MAD, first guess at the structure, which DFT may not use (8 atoms): 11 s on 4 vCPUs (AMD EPYC).", "Our DFT code, r²SCAN+rVV10 single point, 2 runs (8 atoms): 12 s (16 k-points) and 17 s (32 k-points, spin-polarised) on 4 vCPUs (Intel Xeon).", "Our DFT code, r²SCAN+rVV10 relaxation, 2 runs (8 atoms): 8 s (32 k-points, 5 steps) and 10 s (120 k-points, 2 steps) on 16 vCPUs (AMD EPYC).", "Our DFT code, r²SCAN+rVV10 single point with band energies, 2 runs (8 atoms, 32 k-points): 5 s (bands at 70 k-points) and 23 s (bands at 53 k-points) on 16 vCPUs.", "Our DFT code, r²SCAN+rVV10 single point with band energies (8 atoms, 32 k-points, bands at 25 k-points): 15 s on 4 vCPUs (Intel Xeon).", "Our DFT code, r²SCAN+rVV10+SOC single point with band energies, 2 runs (8 atoms, 16 k-points): 11 s (bands at 12 k-points) and 12 s (with a search for the band edges over many further k-points) on 16 vCPUs (Intel Xeon).", "Together these used 22 vCPU-minutes."]}}